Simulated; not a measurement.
{"material": "amorphous Ge₂₉Si₉Te₆₂", "family": "chalcogenide glasses", "design": {"Ge": 29, "As": 0, "Sb": 0, "Si": 9, "Ga": 0, "chalcogens": {"Te": 100}}, "nominal_atomic_percent": {"Ge": 29, "Si": 9, "Te": 62.0}, "method": "A learned potential (a NEP fitted to r²SCAN-D3) cooled 16 melts of about 400 atoms from 1400 K at 0.5 K/ps in LAMMPS. The melts were cooled under 0.1 GPa, which was then released. The densities and neighbours are the potential's, at 300 K, over the 16 that stayed amorphous. The mean coordination counts an atom's neighbours, which lie within 1.18 times the sum of the covalent radii. The neighbours are counted in the same way. The rest are means over small cells, which the potential quenched faster. r²SCAN-D3 in the DFT code relaxed the atoms without spin, in a cell whose volume the potential had set, and HSE06 was run on the result. A gap lies between a cell's highest filled and lowest empty levels at Γ. The gap without tail states leaves about four orbitals per hundred atoms out of each band. The formation energy is from the elements' crystals, with no correction. The quench is many orders of magnitude faster than any real melt's, and the glass has no hydrogen or pores, so a deposited film may be denser or lighter. This composition may crystallise or unmix when it is really melted. In tests r²SCAN-D3 lowered the potential's resting cells by 20 to 75 meV/atom, so the potential's structures are approximate.", "check_against_measurements": {"summary": "This method's density was compared with 44 bulk chalcogenide glasses. It was 5% low on average and 12% low at worst, and a change between any two was off by 4.4% (root mean square). Between like glasses of one series it did no better than keeping the volume of an atom constant. The error follows the composition, for a reason that is unchecked. Ge–As–Se glasses with at most 25% Ge and at least 60% Se were 6 to 10% too light and GeS₂ 12%, while selenides with 33 to 40% Ge were within 2%, glasses with Ga within about 3%, and tellurides 0 to 5% too light. The number density is the same quantity over the known mean mass, so it has the same errors. No deposited film was compared, and nor was any gap, formation energy or coordination number.", "properties": {"density": {"bar": "met", "least_change_taken_as_resolved": "13%"}, "number density": {"bar": "met", "least_change_taken_as_resolved": "13%"}}}, "density_g_per_cm3": {"mean": 5.018, "standard_error": 0.009}, "atoms_per_nm3": {"mean": 29.426, "standard_error": 0.052}, "mean_coordination": {"mean": 2.819, "standard_error": 0.006}, "formation_energy_ev_per_atom": {"mean": 0.039, "standard_error": 0.003}, "r2scan_gap_ev": {"mean": 0.412, "standard_error": 0.05}, "r2scan_gap_without_tail_states_ev": {"mean": 0.972, "standard_error": 0.017}, "hse06_gap_ev": {"mean": 0.631, "standard_error": 0.066}, "hse06_gap_without_tail_states_ev": {"mean": 1.295, "standard_error": 0.018}, "each_glass_density_g_per_cm3": [5.014, 5.041, 5.005, 4.97, 5.014, 5.027, 5.032, 5.014, 4.983, 4.969, 5.052, 5.021, 5.024, 5.024, 4.987, 5.117], "neighbours": {"Ge": {"Ge": {"number": 0.444, "distance_angstrom": 2.561}, "Si": {"number": 0.061, "distance_angstrom": 2.444}, "Te": {"number": 3.221, "distance_angstrom": 2.708}}, "Si": {"Ge": {"number": 0.196, "distance_angstrom": 2.444}, "Si": {"number": 0.219, "distance_angstrom": 2.362}, "Te": {"number": 3.585, "distance_angstrom": 2.538}}, "Te": {"Ge": {"number": 1.507, "distance_angstrom": 2.708}, "Si": {"number": 0.52, "distance_angstrom": 2.538}, "Te": {"number": 0.197, "distance_angstrom": 2.883}}}, "small_cells": {"asked": 6, "relaxed": 6, "with_hse06": 6, "whose_relaxation_ended_early": 0, "with_crystalline_order": 0}, "run_times": ["a learned potential's quench at 0.5 K/ps in LAMMPS, 4 melts to a run, 4 runs (400 atoms): 5,611 to 7,897 s each on 4 vCPUs (AMD EPYC).", "a learned potential's quench of 6 small cells in LAMMPS (79 atoms): 275 s on 4 vCPUs (AMD EPYC).", "r²SCAN-D3 relaxation, 6 runs (79 atoms): 89 to 271 s each on 16 vCPUs (AMD EPYC).", "r²SCAN-D3 single point, 6 runs (79 atoms): 9 to 18 s each on 16 vCPUs (AMD EPYC).", "HSE06 single point, 6 runs (79 atoms): 29 to 42 s each on 16 vCPUs (AMD EPYC)."]}